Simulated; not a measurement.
{"material": "amorphous Y₀.₆P₀.₄O₁.₉ on GaN", "family": "amorphous insulators on GaN and silicon carbide", "design": {"channel": "GaN", "host": "Y", "guest": "P", "share": 0.4, "nitrogen": 0}, "what": "one periodic stack of amorphous Y₀.₆P₀.₄O₁.₉ and GaN(0001), with two interfaces", "formula": "Ga120Y23H18N120O81P15", "method": "Quenched from the melt with the learned potential PET-MAD, and partly relaxed in r²SCAN with the channel's inner planes held. The barriers use this stack's line-up, HSE06 edges for the channel, and dielectric-dependent PBE0 edges for the vibrating glass. The channel is two mirrored halves, whose backs are capped with hydrogen and face each other across a gap.", "check_against_measurements": {"summary": "Barriers for holes were compared with 18 photoemission values from three groups, mostly of simple oxides on GaN. A change of insulator within one group's values was 0.63 eV off, against 1.03 eV for predicting no change, but among the metal oxides alone it was hardly better than predicting no change. Barriers for electrons failed the same check (1.6 eV off, no better than no change), and oxynitrides, the interface's own dipole and the other properties are unchecked.", "properties": {"barrier for holes": {"bar": "missed, with an error in a change of 0.63 eV, where 0.5 was allowed and predicting no change gives 1.03", "least_change_taken_as_resolved": "0.65 eV"}}, "failed": {"barrier for electrons": "an error in a change of 1.63 eV, against a bar of 0.50 and 1.60 for predicting no change"}}, "known_limit": "Against 12 measured cases on GaN and SiC, ten of this method's conduction edges were within about 0.8 eV, as often high as low. MgO's was about 3 eV too low, and that of an oxide of Al and Ti 1.5 eV too high. So a change in the barrier for electrons between insulators was no better than predicting none.", "caveats": ["By our own rule, a cell is partly crystallised if its cations' strongest Bragg peak is over half a perfect crystal's. Glassy ones have 0.15 to 0.4 of it, and some lie between.", "The hybrid's gaps of these glasses can miss those of real films by about 2 eV either way. Silica's is 9.9 eV against a measured 8.9 (Afanas'ev and Stesmans, 2000), and MgO's barriers on GaN are 2.3 eV for holes and 0.1 for electrons, against a measured 1.2 and 2.8 (Supardan and colleagues, 2019)."], "quench_ps": 13.8, "partly_crystallised": false, "strongest_bragg_peak_of_the_cations": 0.334, "barriers_ev": {"electrons": 2.408, "holes": 1.895}, "r2scan_gap_at_one_k_point_ev": 2.078, "largest_force_left_ev_angstrom": 0.065, "structure_from_learned_potential": {"lattice_angstrom": [[9.567, 5.524, 0.0], [-9.567, 5.524, 0.0], [0.0, 0.0, 46.262]], "sites_fractional": [["Ga", 0.996, 0.5021, 0.6061], ["Ga", 0.1607, 0.8331, 0.6028], ["Ga", 0.9949, 0.0026, 0.6043], ["Ga", 0.1626, 0.3306, 0.605], ["Ga", 0.3243, 0.6656, 0.6068], ["Ga", 0.3266, 0.1661, 0.6059], ["Ga", 0.4919, 0.5014, 0.6088], ["Ga", 0.6599, 0.8342, 0.6072], ["Ga", 0.4977, 0.0004, 0.6046], ["Ga", 0.6608, 0.3365, 0.6088], ["Ga", 0.8309, 0.6677, 0.606], ["Ga", 0.8304, 0.1699, 0.6064], ["N", 0.1608, 0.6668, 0.5911], ["N", 0.3285, 0.0007, 0.5923], ["N", 0.1625, 0.1666, 0.5907], ["N", 0.3277, 0.5002, 0.5929], ["N", 0.4938, 0.83, 0.5924], ["N", 0.4937, 0.3349, 0.5939], ["N", 0.6634, 0.6671, 0.5943], ["N", 0.8263, 0.9994, 0.5927], ["N", 0.6619, 0.1713, 0.5923], ["N", 0.8275, 0.4998, 0.5929], ["N", 0.9934, 0.8345, 0.5919], ["N", 0.0001, 0.338, 0.5927], ["Ga", 0.1663, 0.6659, 0.5497], ["Ga", 0.3333, 0.0007, 0.5499], ["Ga", 0.1667, 0.167, 0.5494], ["Ga", 0.3331, 0.5002, 0.5507], ["Ga", 0.4992, 0.8324, 0.5504], ["Ga", 0.4999, 0.3339, 0.5513], ["Ga", 0.6659, 0.6665, 0.5511], ["Ga", 0.8317, 0.9998, 0.5504], ["Ga", 0.6664, 0.1682, 0.5506], ["Ga", 0.8321, 0.4993, 0.5506], ["Ga", 0.9986, 0.8332, 0.5497], ["Ga", 0.0002, 0.3341, 0.5504], ["N", 0.0, 0.5, 0.5365], ["N", 0.1667, 0.8333, 0.5365], ["N", 0.0, 0.0, 0.5365], ["N", 0.1667, 0.3333, 0.5365], ["N", 0.3333, 0.6667, 0.5365], ["N", 0.3333, 0.1667, 0.5365], ["N", 0.5, 0.5, 0.5365], ["N", 0.6667, 0.8333, 0.5365], ["N", 0.5, 0.0, 0.5365], ["N", 0.6667, 0.3333, 0.5365], ["N", 0.8333, 0.6667, 0.5365], ["N", 0.8333, 0.1667, 0.5365], ["Ga", 0.0, 0.5, 0.4942], ["Ga", 0.1667, 0.8333, 0.4942], ["Ga", 0.0, 0.0, 0.4942], ["Ga", 0.1667, 0.3333, 0.4942], ["Ga", 0.3333, 0.6667, 0.4942], ["Ga", 0.3333, 0.1667, 0.4942], ["Ga", 0.5, 0.5, 0.4942], ["Ga", 0.6667, 0.8333, 0.4942], ["Ga", 0.5, 0.0, 0.4942], ["Ga", 0.6667, 0.3333, 0.4942], ["Ga", 0.8333, 0.6667, 0.4942], ["Ga", 0.8333, 0.1667, 0.4942], ["N", 0.1667, 0.6667, 0.4804], ["N", 0.3333, 1.0, 0.4804], ["N", 0.1667, 0.1667, 0.4804], ["N", 0.3333, 0.5, 0.4804], ["N", 0.5, 0.8333, 0.4804], ["N", 0.5, 0.3333, 0.4804], ["N", 0.6667, 0.6667, 0.4804], ["N", 0.8333, 1.0, 0.4804], ["N", 0.6667, 0.1667, 0.4804], ["N", 0.8333, 0.5, 0.4804], ["N", 0.0, 0.8333, 0.4804], ["N", 1.0, 0.3333, 0.4804], ["Ga", 0.1667, 0.6667, 0.4381], ["Ga", 0.3333, 1.0, 0.4381], ["Ga", 0.1667, 0.1667, 0.4381], ["Ga", 0.3333, 0.5, 0.4381], ["Ga", 0.5, 0.8333, 0.4381], ["Ga", 0.5, 0.3333, 0.4381], ["Ga", 0.6667, 0.6667, 0.4381], ["Ga", 0.8333, 1.0, 0.4381], ["Ga", 0.6667, 0.1667, 0.4381], ["Ga", 0.8333, 0.5, 0.4381], ["Ga", 0.0, 0.8333, 0.4381], ["Ga", 1.0, 0.3333, 0.4381], ["N", 0.0, 0.5, 0.4242], ["N", 0.1667, 0.8333, 0.4242], ["N", 0.0, 0.0, 0.4242], ["N", 0.1667, 0.3333, 0.4242], ["N", 0.3333, 0.6667, 0.4242], ["N", 0.3333, 0.1667, 0.4242], ["N", 0.5, 0.5, 0.4242], ["N", 0.6667, 0.8333, 0.4242], ["N", 0.5, 0.0, 0.4242], ["N", 0.6667, 0.3333, 0.4242], ["N", 0.8333, 0.6667, 0.4242], ["N", 0.8333, 0.1667, 0.4242], ["Ga", 0.0, 0.5, 0.3819], ["Ga", 0.1667, 0.8333, 0.3819], ["Ga", 0.0, 0.0, 0.3819], ["Ga", 0.1667, 0.3333, 0.3819], ["Ga", 0.3333, 0.6667, 0.3819], ["Ga", 0.3333, 0.1667, 0.3819], ["Ga", 0.5, 0.5, 0.3819], ["Ga", 0.6667, 0.8333, 0.3819], ["Ga", 0.5, 0.0, 0.3819], ["Ga", 0.6667, 0.3333, 0.3819], ["Ga", 0.8333, 0.6667, 0.3819], ["Ga", 0.8333, 0.1667, 0.3819], ["N", 0.1667, 0.6667, 0.3681], ["N", 0.3333, 1.0, 0.3681], ["N", 0.1667, 0.1667, 0.3681], ["N", 0.3333, 0.5, 0.3681], ["N", 0.5, 0.8333, 0.3681], ["N", 0.5, 0.3333, 0.3681], ["N", 0.6667, 0.6667, 0.3681], ["N", 0.8333, 1.0, 0.3681], ["N", 0.6667, 0.1667, 0.3681], ["N", 0.8333, 0.5, 0.3681], ["N", 0.0, 0.8333, 0.3681], ["N", 1.0, 0.3333, 0.3681], ["H", 0.3333, 1.0, 0.346], ["H", 0.1667, 0.1667, 0.346], ["H", 0.3333, 0.5, 0.346], ["H", 0.5, 0.8333, 0.346], ["H", 0.6667, 0.6667, 0.346], ["H", 0.6667, 0.1667, 0.346], ["H", 0.8333, 0.5, 0.346], ["H", 0.0, 0.8333, 0.346], ["H", 1.0, 0.3333, 0.346], ["Ga", 0.0047, 0.5013, 0.0023], ["Ga", 0.1594, 0.8217, 0.9989], ["Ga", 0.0075, 0.0017, 0.9971], ["Ga", 0.1682, 0.3361, 0.0032], ["Ga", 0.336, 0.6692, 0.9987], ["Ga", 0.3364, 0.1641, 0.9976], ["Ga", 0.5036, 0.5019, 0.9992], ["Ga", 0.6655, 0.836, 0.0001], ["Ga", 0.5024, 0.0032, 0.0007], ["Ga", 0.6761, 0.3415, 0.998], ["Ga", 0.8349, 0.6756, 0.0027], ["Ga", 0.8364, 0.1684, 0.0003], ["N", 0.1695, 0.6645, 0.0147], ["N", 0.3288, 0.9957, 0.0126], ["N", 0.1718, 0.1691, 0.0126], ["N", 0.3374, 0.5016, 0.0134], ["N", 0.5009, 0.8365, 0.0146], ["N", 0.5032, 0.3332, 0.012], ["N", 0.6627, 0.6676, 0.0146], ["N", 0.8397, 0.0027, 0.0126], ["N", 0.6722, 0.1729, 0.0135], ["N", 0.839, 0.5062, 0.0138], ["N", 0.0045, 0.8391, 0.0148], ["N", 0.001, 0.3337, 0.0154], ["Ga", 0.1678, 0.6672, 0.0563], ["Ga", 0.3322, 0.9991, 0.0552], ["Ga", 0.1672, 0.1656, 0.0555], ["Ga", 0.3349, 0.5015, 0.0559], ["Ga", 0.5, 0.8337, 0.0561], ["Ga", 0.5003, 0.333, 0.055], ["Ga", 0.6654, 0.6667, 0.0564], ["Ga", 0.8348, 0.0002, 0.0553], ["Ga", 0.6675, 0.1677, 0.0557], ["Ga", 0.8336, 0.5003, 0.0562], ["Ga", 0.0016, 0.8351, 0.0562], ["Ga", 0.9996, 0.3331, 0.0571], ["N", 0.0, 0.5, 0.07], ["N", 0.1667, 0.8333, 0.07], ["N", 0.0, 0.0, 0.07], ["N", 0.1667, 0.3333, 0.07], ["N", 0.3333, 0.6667, 0.07], ["N", 0.3333, 0.1667, 0.07], ["N", 0.5, 0.5, 0.07], ["N", 0.6667, 0.8333, 0.07], ["N", 0.5, 0.0, 0.07], ["N", 0.6667, 0.3333, 0.07], ["N", 0.8333, 0.6667, 0.07], ["N", 0.8333, 0.1667, 0.07], ["Ga", 0.0, 0.5, 0.1123], ["Ga", 0.1667, 0.8333, 0.1123], ["Ga", 0.0, 0.0, 0.1123], ["Ga", 0.1667, 0.3333, 0.1123], ["Ga", 0.3333, 0.6667, 0.1123], ["Ga", 0.3333, 0.1667, 0.1123], ["Ga", 0.5, 0.5, 0.1123], ["Ga", 0.6667, 0.8333, 0.1123], ["Ga", 0.5, 0.0, 0.1123], ["Ga", 0.6667, 0.3333, 0.1123], ["Ga", 0.8333, 0.6667, 0.1123], ["Ga", 0.8333, 0.1667, 0.1123], ["N", 0.1667, 0.6667, 0.1261], ["N", 0.3333, 1.0, 0.1261], ["N", 0.1667, 0.1667, 0.1261], ["N", 0.3333, 0.5, 0.1261], ["N", 0.5, 0.8333, 0.1261], ["N", 0.5, 0.3333, 0.1261], ["N", 0.6667, 0.6667, 0.1261], ["N", 0.8333, 1.0, 0.1261], ["N", 0.6667, 0.1667, 0.1261], ["N", 0.8333, 0.5, 0.1261], ["N", 0.0, 0.8333, 0.1261], ["N", 1.0, 0.3333, 0.1261], ["Ga", 0.1667, 0.6667, 0.1684], ["Ga", 0.3333, 1.0, 0.1684], ["Ga", 0.1667, 0.1667, 0.1684], ["Ga", 0.3333, 0.5, 0.1684], ["Ga", 0.5, 0.8333, 0.1684], ["Ga", 0.5, 0.3333, 0.1684], ["Ga", 0.6667, 0.6667, 0.1684], ["Ga", 0.8333, 1.0, 0.1684], ["Ga", 0.6667, 0.1667, 0.1684], ["Ga", 0.8333, 0.5, 0.1684], ["Ga", 0.0, 0.8333, 0.1684], ["Ga", 1.0, 0.3333, 0.1684], ["N", 0.0, 0.5, 0.1823], ["N", 0.1667, 0.8333, 0.1823], ["N", 0.0, 0.0, 0.1823], ["N", 0.1667, 0.3333, 0.1823], ["N", 0.3333, 0.6667, 0.1823], ["N", 0.3333, 0.1667, 0.1823], ["N", 0.5, 0.5, 0.1823], ["N", 0.6667, 0.8333, 0.1823], ["N", 0.5, 0.0, 0.1823], ["N", 0.6667, 0.3333, 0.1823], ["N", 0.8333, 0.6667, 0.1823], ["N", 0.8333, 0.1667, 0.1823], ["Ga", 0.0, 0.5, 0.2246], ["Ga", 0.1667, 0.8333, 0.2246], ["Ga", 0.0, 0.0, 0.2246], ["Ga", 0.1667, 0.3333, 0.2246], ["Ga", 0.3333, 0.6667, 0.2246], ["Ga", 0.3333, 0.1667, 0.2246], ["Ga", 0.5, 0.5, 0.2246], ["Ga", 0.6667, 0.8333, 0.2246], ["Ga", 0.5, 0.0, 0.2246], ["Ga", 0.6667, 0.3333, 0.2246], ["Ga", 0.8333, 0.6667, 0.2246], ["Ga", 0.8333, 0.1667, 0.2246], ["N", 0.1667, 0.6667, 0.2384], ["N", 0.3333, 1.0, 0.2384], ["N", 0.1667, 0.1667, 0.2384], ["N", 0.3333, 0.5, 0.2384], ["N", 0.5, 0.8333, 0.2384], ["N", 0.5, 0.3333, 0.2384], ["N", 0.6667, 0.6667, 0.2384], ["N", 0.8333, 1.0, 0.2384], ["N", 0.6667, 0.1667, 0.2384], ["N", 0.8333, 0.5, 0.2384], ["N", 0.0, 0.8333, 0.2384], ["N", 1.0, 0.3333, 0.2384], ["H", 0.3333, 1.0, 0.2604], ["H", 0.1667, 0.1667, 0.2604], ["H", 0.3333, 0.5, 0.2604], ["H", 0.5, 0.8333, 0.2604], ["H", 0.6667, 0.6667, 0.2604], ["H", 0.6667, 0.1667, 0.2604], ["H", 0.8333, 0.5, 0.2604], ["H", 0.0, 0.8333, 0.2604], ["H", 1.0, 0.3333, 0.2604], ["O", 0.0173, 0.0323, 0.6438], ["P", 0.4869, 0.6469, 0.8099], ["Y", 0.9963, 0.2602, 0.8694], ["O", 0.2861, 0.6529, 0.6455], ["O", 0.6299, 0.7057, 0.794], ["O", 0.0957, 0.7772, 0.8198], ["O", 0.6822, 0.1323, 0.8159], ["O", 0.8069, 0.4481, 0.8981], ["O", 0.81, 0.7889, 0.8382], ["O", 0.4578, 0.0722, 0.6938], ["O", 0.2618, 0.3006, 0.7462], ["Y", 0.7172, 0.3936, 0.7557], ["O", 0.8816, 0.5804, 0.8489], ["O", 0.109, 0.7665, 0.9607], ["O", 0.8956, 0.0703, 0.9076], ["O", 0.599, 0.3459, 0.7949], ["O", 0.4217, 0.408, 0.7015], ["O", 0.9693, 0.4729, 0.7382], ["O", 0.4259, 0.5362, 0.9102], ["Y", 0.5603, 0.1956, 0.9322], ["P", 0.4101, 0.0377, 0.7255], ["O", 0.3318, 0.9657, 0.799], ["O", 0.8244, 0.6967, 0.9644], ["O", 0.8644, 0.676, 0.6487], ["P", 0.7981, 0.4342, 0.8657], ["Y", 0.7364, 0.9231, 0.8261], ["O", 0.1325, 0.8095, 0.6435], ["Y", 0.6964, 0.5529, 0.8171], ["O", 0.2002, 0.8515, 0.8757], ["Y", 0.3574, 0.5775, 0.8678], ["O", 0.4932, 0.3575, 0.9151], ["O", 0.1566, 0.4967, 0.8485], ["O", 0.3353, 0.1909, 0.8485], ["Y", 0.6364, 0.5116, 0.6773], ["O", 0.1089, 0.8915, 0.7706], ["O", 0.0397, 0.7016, 0.6896], ["P", 0.6194, 0.8238, 0.6797], ["Y", 0.1698, 0.9365, 0.9325], ["O", 0.4915, 0.9951, 0.6438], ["O", 0.3289, 0.5366, 0.7262], ["O", 0.5438, 0.0987, 0.7445], ["O", 0.8244, 0.6013, 0.7758], ["O", 0.8766, 0.3625, 0.8541], ["O", 0.1812, 0.7144, 0.7776], ["P", 0.0026, 0.6776, 0.6577], ["O", 0.0054, 0.4721, 0.9602], ["O", 0.3722, 0.7709, 0.8869], ["O", 0.9401, 0.1998, 0.8229], ["O", 0.1424, 0.3421, 0.9617], ["Y", 0.1097, 0.0817, 0.7355], ["O", 0.6632, 0.8519, 0.961], ["P", 0.3811, 0.4292, 0.7328], ["O", 0.6506, 0.37, 0.8532], ["Y", 0.2678, 0.2839, 0.9315], ["Y", 0.7032, 0.7121, 0.744], ["O", 0.7528, 0.55, 0.7197], ["O", 0.4841, 0.4848, 0.9576], ["O", 0.3659, 0.6086, 0.7897], ["Y", 0.2945, 0.5005, 0.6751], ["O", 0.0319, 0.0038, 0.957], ["O", 0.6762, 0.0966, 0.9101], ["Y", 0.3713, 0.7236, 0.7503], ["Y", 0.9844, 0.701, 0.7385], ["Y", 0.0382, 0.5408, 0.8197], ["O", 0.795, 0.2751, 0.7103], ["O", 0.8764, 0.3422, 0.7897], ["O", 0.4706, 0.5259, 0.8294], ["O", 0.173, 0.2975, 0.6462], ["O", 0.6592, 0.8624, 0.902], ["O", 0.8332, 0.1962, 0.6439], ["O", 0.6835, 0.6139, 0.9181], ["O", 0.3283, 0.872, 0.7248], ["O", 0.6498, 0.8293, 0.6473], ["O", 0.3827, 0.9709, 0.9124], ["O", 0.9222, 0.8672, 0.7336], ["Y", 0.8256, 0.8538, 0.9344], ["O", 0.2287, 0.116, 0.8994], ["P", 0.0086, 0.3409, 0.9487], ["O", 0.6672, 0.729, 0.6943], ["O", 0.4541, 0.0004, 0.8596], ["P", 0.3535, 0.9002, 0.8817], ["P", 0.2205, 0.1703, 0.8688], ["O", 0.5138, 0.0255, 0.9617], ["Y", 0.7257, 0.0575, 0.7366], ["O", 0.2804, 0.1436, 0.6456], ["P", 0.9602, 0.3538, 0.7185], ["Y", 0.4967, 0.1614, 0.8247], ["Y", 0.487, 0.8425, 0.9361], ["P", 0.5358, 0.5076, 0.9254], ["O", 0.8075, 0.0764, 0.7812], ["O", 0.963, 0.2283, 0.7333], ["O", 0.2248, 0.3118, 0.8766], ["Y", 0.3319, 0.851, 0.6712], ["O", 0.6524, 0.3526, 0.6488], ["O", 0.9673, 0.7945, 0.9086], ["O", 0.5041, 0.7617, 0.8317], ["O", 0.691, 0.9753, 0.6914], ["O", 0.8792, 0.2093, 0.9599], ["O", 0.704, 0.3703, 0.9585], ["P", 0.1854, 0.8475, 0.7923], ["Y", 0.889, 0.5855, 0.9382], ["O", 0.3113, 0.0879, 0.7337], ["O", 0.4802, 0.5163, 0.6479], ["Y", 0.9964, 0.8266, 0.8611], ["O", 0.9917, 0.5439, 0.6456], ["O", 0.4609, 0.7568, 0.6868], ["Y", 0.6713, 0.1758, 0.6683], ["O", 0.3342, 0.1577, 0.9566], ["O", 0.5131, 0.4975, 0.7511], ["O", 0.0327, 0.3529, 0.9163], ["O", 0.3408, 0.6795, 0.9603], ["O", 0.1421, 0.1439, 0.6896], ["P", 0.746, 0.0211, 0.8968], ["O", 0.0657, 0.4141, 0.6941], ["P", 0.8289, 0.1965, 0.8026], ["O", 0.5927, 0.8366, 0.7464], ["O", 0.0733, 0.0693, 0.8569], ["O", 0.7682, 0.0533, 0.8641], ["P", 0.1521, 0.151, 0.6572]]}, "structure_after_r2scan": {"lattice_angstrom": [[9.567, 5.524, 0.0], [-9.567, 5.524, 0.0], [0.0, 0.0, 46.262]], "sites_fractional": [["Ga", 0.9975, 0.5011, 0.6064], ["Ga", 0.1623, 0.8323, 0.6033], ["Ga", 0.996, 0.0014, 0.6047], ["Ga", 0.1639, 0.3289, 0.6056], ["Ga", 0.3257, 0.664, 0.6072], ["Ga", 0.328, 0.1647, 0.606], ["Ga", 0.4939, 0.5001, 0.6091], ["Ga", 0.6615, 0.8328, 0.6073], ["Ga", 0.4995, 0.9991, 0.605], ["Ga", 0.6624, 0.3353, 0.6089], ["Ga", 0.8328, 0.6667, 0.6064], ["Ga", 0.8321, 0.1686, 0.6066], ["N", 0.1622, 0.6661, 0.5914], ["N", 0.3301, 0.9995, 0.5925], ["N", 0.1636, 0.1655, 0.5909], ["N", 0.3291, 0.4985, 0.5933], ["N", 0.4955, 0.8288, 0.5925], ["N", 0.4951, 0.3335, 0.594], ["N", 0.6653, 0.666, 0.5944], ["N", 0.8278, 0.9981, 0.5928], ["N", 0.6638, 0.1703, 0.5926], ["N", 0.8294, 0.4993, 0.593], ["N", 0.9952, 0.8337, 0.5923], ["N", 0.0019, 0.3372, 0.593], ["Ga", 0.1665, 0.6659, 0.5499], ["Ga", 0.3335, 0.0006, 0.5501], ["Ga", 0.1667, 0.167, 0.5495], ["Ga", 0.3331, 0.4999, 0.5509], ["Ga", 0.4993, 0.8323, 0.5505], ["Ga", 0.4999, 0.3338, 0.5513], ["Ga", 0.6662, 0.6664, 0.5512], ["Ga", 0.832, 0.9997, 0.5505], ["Ga", 0.6665, 0.168, 0.5507], ["Ga", 0.8324, 0.4993, 0.5507], ["Ga", 0.9988, 0.8332, 0.5499], ["Ga", 0.0006, 0.3342, 0.5506], ["N", 0.0, 0.5, 0.5365], ["N", 0.1667, 0.8333, 0.5365], ["N", 0.0, 0.0, 0.5365], ["N", 0.1667, 0.3333, 0.5365], ["N", 0.3333, 0.6667, 0.5365], ["N", 0.3333, 0.1667, 0.5365], ["N", 0.5, 0.5, 0.5365], ["N", 0.6667, 0.8333, 0.5365], ["N", 0.5, 0.0, 0.5365], ["N", 0.6667, 0.3333, 0.5365], ["N", 0.8333, 0.6667, 0.5365], ["N", 0.8333, 0.1667, 0.5365], ["Ga", 0.0, 0.5, 0.4942], ["Ga", 0.1667, 0.8333, 0.4942], ["Ga", 0.0, 0.0, 0.4942], ["Ga", 0.1667, 0.3333, 0.4942], ["Ga", 0.3333, 0.6667, 0.4942], ["Ga", 0.3333, 0.1667, 0.4942], ["Ga", 0.5, 0.5, 0.4942], ["Ga", 0.6667, 0.8333, 0.4942], ["Ga", 0.5, 0.0, 0.4942], ["Ga", 0.6667, 0.3333, 0.4942], ["Ga", 0.8333, 0.6667, 0.4942], ["Ga", 0.8333, 0.1667, 0.4942], ["N", 0.1667, 0.6667, 0.4804], ["N", 0.3333, 1.0, 0.4804], ["N", 0.1667, 0.1667, 0.4804], ["N", 0.3333, 0.5, 0.4804], ["N", 0.5, 0.8333, 0.4804], ["N", 0.5, 0.3333, 0.4804], ["N", 0.6667, 0.6667, 0.4804], ["N", 0.8333, 1.0, 0.4804], ["N", 0.6667, 0.1667, 0.4804], ["N", 0.8333, 0.5, 0.4804], ["N", 0.0, 0.8333, 0.4804], ["N", 1.0, 0.3333, 0.4804], ["Ga", 0.1667, 0.6667, 0.4381], ["Ga", 0.3333, 1.0, 0.4381], ["Ga", 0.1667, 0.1667, 0.4381], ["Ga", 0.3333, 0.5, 0.4381], ["Ga", 0.5, 0.8333, 0.4381], ["Ga", 0.5, 0.3333, 0.4381], ["Ga", 0.6667, 0.6667, 0.4381], ["Ga", 0.8333, 1.0, 0.4381], ["Ga", 0.6667, 0.1667, 0.4381], ["Ga", 0.8333, 0.5, 0.4381], ["Ga", 0.0, 0.8333, 0.4381], ["Ga", 1.0, 0.3333, 0.4381], ["N", 0.0, 0.5, 0.4242], ["N", 0.1667, 0.8333, 0.4242], ["N", 0.0, 0.0, 0.4242], ["N", 0.1667, 0.3333, 0.4242], ["N", 0.3333, 0.6667, 0.4242], ["N", 0.3333, 0.1667, 0.4242], ["N", 0.5, 0.5, 0.4242], ["N", 0.6667, 0.8333, 0.4242], ["N", 0.5, 0.0, 0.4242], ["N", 0.6667, 0.3333, 0.4242], ["N", 0.8333, 0.6667, 0.4242], ["N", 0.8333, 0.1667, 0.4242], ["Ga", 0.0, 0.5, 0.3819], ["Ga", 0.1667, 0.8333, 0.3819], ["Ga", 0.0, 0.0, 0.3819], ["Ga", 0.1667, 0.3333, 0.3819], ["Ga", 0.3333, 0.6667, 0.3819], ["Ga", 0.3333, 0.1667, 0.3819], ["Ga", 0.5, 0.5, 0.3819], ["Ga", 0.6667, 0.8333, 0.3819], ["Ga", 0.5, 0.0, 0.3819], ["Ga", 0.6667, 0.3333, 0.3819], ["Ga", 0.8333, 0.6667, 0.3819], ["Ga", 0.8333, 0.1667, 0.3819], ["N", 0.1667, 0.6667, 0.3681], ["N", 0.3333, 1.0, 0.3681], ["N", 0.1667, 0.1667, 0.3681], ["N", 0.3333, 0.5, 0.3681], ["N", 0.5, 0.8333, 0.3681], ["N", 0.5, 0.3333, 0.3681], ["N", 0.6667, 0.6667, 0.3681], ["N", 0.8333, 1.0, 0.3681], ["N", 0.6667, 0.1667, 0.3681], ["N", 0.8333, 0.5, 0.3681], ["N", 0.0, 0.8333, 0.3681], ["N", 1.0, 0.3333, 0.3681], ["H", 0.3333, 1.0, 0.346], ["H", 0.1667, 0.1667, 0.346], ["H", 0.3333, 0.5, 0.346], ["H", 0.5, 0.8333, 0.346], ["H", 0.6667, 0.6667, 0.346], ["H", 0.6667, 0.1667, 0.346], ["H", 0.8333, 0.5, 0.346], ["H", 0.0, 0.8333, 0.346], ["H", 1.0, 0.3333, 0.346], ["Ga", 0.0059, 0.5007, 0.0021], ["Ga", 0.1599, 0.821, 0.9992], ["Ga", 0.0083, 0.0008, 0.9971], ["Ga", 0.1691, 0.3355, 0.0033], ["Ga", 0.3372, 0.6692, 0.9989], ["Ga", 0.3368, 0.163, 0.9975], ["Ga", 0.504, 0.5009, 0.9994], ["Ga", 0.6667, 0.8352, 0.0002], ["Ga", 0.5032, 0.0025, 0.0007], ["Ga", 0.6761, 0.3401, 0.9981], ["Ga", 0.8358, 0.6745, 0.0027], ["Ga", 0.8372, 0.1678, 0.0004], ["N", 0.1701, 0.6636, 0.0148], ["N", 0.3297, 0.995, 0.0126], ["N", 0.1725, 0.1685, 0.0126], ["N", 0.3382, 0.5011, 0.0135], ["N", 0.5023, 0.8364, 0.0147], ["N", 0.5036, 0.3324, 0.0121], ["N", 0.6636, 0.6666, 0.0146], ["N", 0.8408, 0.0025, 0.0126], ["N", 0.6732, 0.1722, 0.0135], ["N", 0.8401, 0.5053, 0.0137], ["N", 0.0049, 0.8385, 0.0149], ["N", 0.0019, 0.3333, 0.0154], ["Ga", 0.1677, 0.6671, 0.0564], ["Ga", 0.3322, 0.999, 0.0552], ["Ga", 0.1673, 0.1655, 0.0555], ["Ga", 0.335, 0.5014, 0.0559], ["Ga", 0.5002, 0.8337, 0.0561], ["Ga", 0.5003, 0.3328, 0.055], ["Ga", 0.6654, 0.6666, 0.0564], ["Ga", 0.8349, 0.0002, 0.0553], ["Ga", 0.6675, 0.1676, 0.0557], ["Ga", 0.8338, 0.5003, 0.0561], ["Ga", 0.0015, 0.835, 0.0562], ["Ga", 0.9997, 0.3332, 0.0571], ["N", 0.0, 0.5, 0.07], ["N", 0.1667, 0.8333, 0.07], ["N", 0.0, 0.0, 0.07], ["N", 0.1667, 0.3333, 0.07], ["N", 0.3333, 0.6667, 0.07], ["N", 0.3333, 0.1667, 0.07], ["N", 0.5, 0.5, 0.07], ["N", 0.6667, 0.8333, 0.07], ["N", 0.5, 0.0, 0.07], ["N", 0.6667, 0.3333, 0.07], ["N", 0.8333, 0.6667, 0.07], ["N", 0.8333, 0.1667, 0.07], ["Ga", 0.0, 0.5, 0.1123], ["Ga", 0.1667, 0.8333, 0.1123], ["Ga", 0.0, 0.0, 0.1123], ["Ga", 0.1667, 0.3333, 0.1123], ["Ga", 0.3333, 0.6667, 0.1123], ["Ga", 0.3333, 0.1667, 0.1123], ["Ga", 0.5, 0.5, 0.1123], ["Ga", 0.6667, 0.8333, 0.1123], ["Ga", 0.5, 0.0, 0.1123], ["Ga", 0.6667, 0.3333, 0.1123], ["Ga", 0.8333, 0.6667, 0.1123], ["Ga", 0.8333, 0.1667, 0.1123], ["N", 0.1667, 0.6667, 0.1261], ["N", 0.3333, 1.0, 0.1261], ["N", 0.1667, 0.1667, 0.1261], ["N", 0.3333, 0.5, 0.1261], ["N", 0.5, 0.8333, 0.1261], ["N", 0.5, 0.3333, 0.1261], ["N", 0.6667, 0.6667, 0.1261], ["N", 0.8333, 1.0, 0.1261], ["N", 0.6667, 0.1667, 0.1261], ["N", 0.8333, 0.5, 0.1261], ["N", 0.0, 0.8333, 0.1261], ["N", 1.0, 0.3333, 0.1261], ["Ga", 0.1667, 0.6667, 0.1684], ["Ga", 0.3333, 1.0, 0.1684], ["Ga", 0.1667, 0.1667, 0.1684], ["Ga", 0.3333, 0.5, 0.1684], ["Ga", 0.5, 0.8333, 0.1684], ["Ga", 0.5, 0.3333, 0.1684], ["Ga", 0.6667, 0.6667, 0.1684], ["Ga", 0.8333, 1.0, 0.1684], ["Ga", 0.6667, 0.1667, 0.1684], ["Ga", 0.8333, 0.5, 0.1684], ["Ga", 0.0, 0.8333, 0.1684], ["Ga", 1.0, 0.3333, 0.1684], ["N", 0.0, 0.5, 0.1823], ["N", 0.1667, 0.8333, 0.1823], ["N", 0.0, 0.0, 0.1823], ["N", 0.1667, 0.3333, 0.1823], ["N", 0.3333, 0.6667, 0.1823], ["N", 0.3333, 0.1667, 0.1823], ["N", 0.5, 0.5, 0.1823], ["N", 0.6667, 0.8333, 0.1823], ["N", 0.5, 0.0, 0.1823], ["N", 0.6667, 0.3333, 0.1823], ["N", 0.8333, 0.6667, 0.1823], ["N", 0.8333, 0.1667, 0.1823], ["Ga", 0.0, 0.5, 0.2246], ["Ga", 0.1667, 0.8333, 0.2246], ["Ga", 0.0, 0.0, 0.2246], ["Ga", 0.1667, 0.3333, 0.2246], ["Ga", 0.3333, 0.6667, 0.2246], ["Ga", 0.3333, 0.1667, 0.2246], ["Ga", 0.5, 0.5, 0.2246], ["Ga", 0.6667, 0.8333, 0.2246], ["Ga", 0.5, 0.0, 0.2246], ["Ga", 0.6667, 0.3333, 0.2246], ["Ga", 0.8333, 0.6667, 0.2246], ["Ga", 0.8333, 0.1667, 0.2246], ["N", 0.1667, 0.6667, 0.2384], ["N", 0.3333, 1.0, 0.2384], ["N", 0.1667, 0.1667, 0.2384], ["N", 0.3333, 0.5, 0.2384], ["N", 0.5, 0.8333, 0.2384], ["N", 0.5, 0.3333, 0.2384], ["N", 0.6667, 0.6667, 0.2384], ["N", 0.8333, 1.0, 0.2384], ["N", 0.6667, 0.1667, 0.2384], ["N", 0.8333, 0.5, 0.2384], ["N", 0.0, 0.8333, 0.2384], ["N", 1.0, 0.3333, 0.2384], ["H", 0.3333, 1.0, 0.2604], ["H", 0.1667, 0.1667, 0.2604], ["H", 0.3333, 0.5, 0.2604], ["H", 0.5, 0.8333, 0.2604], ["H", 0.6667, 0.6667, 0.2604], ["H", 0.6667, 0.1667, 0.2604], ["H", 0.8333, 0.5, 0.2604], ["H", 0.0, 0.8333, 0.2604], ["H", 1.0, 0.3333, 0.2604], ["O", 0.0204, 0.0287, 0.6443], ["P", 0.4922, 0.6441, 0.8101], ["Y", 0.9992, 0.2532, 0.8694], ["O", 0.2907, 0.6504, 0.646], ["O", 0.6339, 0.7005, 0.7939], ["O", 0.103, 0.7692, 0.8199], ["O", 0.6852, 0.1256, 0.8163], ["O", 0.8078, 0.4429, 0.8977], ["O", 0.8127, 0.7792, 0.8382], ["O", 0.4653, 0.0722, 0.6941], ["O", 0.2652, 0.2956, 0.7465], ["Y", 0.7214, 0.3853, 0.7557], ["O", 0.8842, 0.5722, 0.8484], ["O", 0.1089, 0.7634, 0.9613], ["O", 0.8969, 0.0658, 0.9077], ["O", 0.6034, 0.3381, 0.7947], ["O", 0.4274, 0.404, 0.7021], ["O", 0.9745, 0.4685, 0.7385], ["O", 0.423, 0.5277, 0.9105], ["Y", 0.5621, 0.191, 0.9319], ["P", 0.4187, 0.036, 0.7257], ["O", 0.338, 0.9538, 0.7985], ["O", 0.825, 0.6916, 0.9644], ["O", 0.8684, 0.6738, 0.649], ["P", 0.7999, 0.427, 0.8654], ["Y", 0.7448, 0.9168, 0.8256], ["O", 0.1373, 0.8069, 0.6442], ["Y", 0.6979, 0.5447, 0.8166], ["O", 0.1992, 0.8425, 0.8773], ["Y", 0.3606, 0.5735, 0.8678], ["O", 0.4935, 0.3519, 0.9156], ["O", 0.1596, 0.4914, 0.8489], ["O", 0.3354, 0.1814, 0.8479], ["Y", 0.6414, 0.5073, 0.6776], ["O", 0.113, 0.8882, 0.7716], ["O", 0.0411, 0.6974, 0.6901], ["P", 0.6238, 0.8192, 0.6797], ["Y", 0.1696, 0.9294, 0.9322], ["O", 0.497, 0.9927, 0.6441], ["O", 0.334, 0.5324, 0.7266], ["O", 0.5528, 0.0959, 0.7446], ["O", 0.8277, 0.5944, 0.7757], ["O", 0.8787, 0.3547, 0.8545], ["O", 0.1801, 0.7068, 0.7762], ["P", 0.0065, 0.6752, 0.6582], ["O", 0.0067, 0.4687, 0.9601], ["O", 0.3748, 0.7657, 0.8873], ["O", 0.944, 0.1962, 0.8227], ["O", 0.1436, 0.3382, 0.9618], ["Y", 0.116, 0.0754, 0.7361], ["O", 0.6651, 0.8475, 0.9612], ["P", 0.3851, 0.4244, 0.7333], ["O", 0.6524, 0.3624, 0.8529], ["Y", 0.2662, 0.2767, 0.9311], ["Y", 0.7068, 0.7058, 0.744], ["O", 0.755, 0.5436, 0.7199], ["O", 0.4838, 0.4794, 0.958], ["O", 0.3705, 0.6105, 0.7905], ["Y", 0.301, 0.4975, 0.6754], ["O", 0.0321, 0.999, 0.9571], ["O", 0.6778, 0.0918, 0.9093], ["Y", 0.3769, 0.7205, 0.7503], ["Y", 0.9882, 0.6943, 0.7394], ["Y", 0.0415, 0.5314, 0.8193], ["O", 0.802, 0.2712, 0.7103], ["O", 0.8759, 0.3342, 0.7895], ["O", 0.4735, 0.5209, 0.8292], ["O", 0.1759, 0.2943, 0.6469], ["O", 0.661, 0.8575, 0.9023], ["O", 0.8383, 0.1902, 0.6443], ["O", 0.6816, 0.6085, 0.9185], ["O", 0.3365, 0.8705, 0.7246], ["O", 0.6523, 0.8238, 0.6473], ["O", 0.3846, 0.9648, 0.9128], ["O", 0.925, 0.862, 0.7348], ["Y", 0.8266, 0.8489, 0.9343], ["O", 0.2328, 0.1096, 0.8991], ["P", 0.0103, 0.3373, 0.9487], ["O", 0.6717, 0.7246, 0.6943], ["O", 0.451, 0.9941, 0.8598], ["P", 0.3538, 0.8936, 0.8822], ["P", 0.2219, 0.1615, 0.8684], ["O", 0.5174, 0.0235, 0.9618], ["Y", 0.7339, 0.0527, 0.7366], ["O", 0.2838, 0.1409, 0.6458], ["P", 0.9662, 0.35, 0.7189], ["Y", 0.4986, 0.1532, 0.8242], ["Y", 0.4899, 0.84, 0.9362], ["P", 0.5343, 0.5015, 0.9257], ["O", 0.8098, 0.0688, 0.7816], ["O", 0.9688, 0.2255, 0.7342], ["O", 0.226, 0.3027, 0.8764], ["Y", 0.3381, 0.8486, 0.6714], ["O", 0.658, 0.3494, 0.6489], ["O", 0.9668, 0.7872, 0.9088], ["O", 0.513, 0.7583, 0.8324], ["O", 0.6961, 0.9704, 0.6914], ["O", 0.8806, 0.2065, 0.96], ["O", 0.703, 0.3651, 0.9587], ["P", 0.1897, 0.8396, 0.7921], ["Y", 0.8878, 0.5797, 0.938], ["O", 0.3201, 0.0852, 0.7347], ["O", 0.4836, 0.5111, 0.6483], ["Y", 0.9976, 0.8158, 0.8612], ["O", 0.9952, 0.5413, 0.646], ["O", 0.4658, 0.7529, 0.6871], ["Y", 0.6781, 0.1739, 0.6685], ["O", 0.3333, 0.1526, 0.9567], ["O", 0.5153, 0.4917, 0.7521], ["O", 0.0342, 0.3475, 0.9163], ["O", 0.3429, 0.6795, 0.9606], ["O", 0.1469, 0.1387, 0.69], ["P", 0.7478, 0.0155, 0.8964], ["O", 0.0738, 0.4105, 0.695], ["P", 0.8305, 0.1895, 0.8026], ["O", 0.5981, 0.8325, 0.7467], ["O", 0.0738, 0.0594, 0.8571], ["O", 0.7721, 0.0454, 0.8638], ["P", 0.1554, 0.1474, 0.6576]]}, "definitions": "The barrier for holes is the channel's valence edge less the insulator's, and that for electrons is the insulator's conduction edge less the channel's. By our own rule, the glass's valence edge passes over one filled level for every 20 anions, which in oxides usually puts it 0.2 to 0.7 eV under the highest, and with nitrogen can put it further. Its conduction edge passes over up to as many empty levels that are spread over fewer than ten atoms.", "run_times": ["r²SCAN and HSE06 on the channel's crystal (4 atoms): 11 s on 16 vCPUs (Intel Xeon).", "melt, quench and vibrations of the glass with PET-MAD, 6 runs (104 atoms): 1,890 to 2,633 s each on 4 vCPUs (AMD EPYC).", "r²SCAN relaxation of the glass in the DFT code, 6 runs (104 atoms): 141 to 347 s each on 16 vCPUs (AMD EPYC, Intel Xeon).", "levels of the glass in the DFT code, once with HSE06 and twice with dielectric-dependent PBE0, 6 runs (104 atoms): 183 to 404 s each on 16 vCPUs (AMD EPYC, Intel Xeon).", "melt and quench of the insulator on the channel with PET-MAD, 10 runs (287 atoms): 1,027 to 2,068 s each on 16 vCPUs (AMD EPYC).", "r²SCAN relaxation of the stack in the DFT code, 10 runs (377 atoms): 398 to 692 s each on 16 vCPUs (AMD EPYC, Intel Xeon)."]}